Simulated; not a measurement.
{"formula": "Y4PtAuSe2", "space_group": "P2/m", "property": "relaxed structure and formation energy", "method": {"name": "r²SCAN+rVV10", "program": "dft"}, "notes": ["A learned potential took the relaxation's first steps, and DFT finished it. No distortion of lower symmetry was looked for, except any that an order of spins or orbitals brings, so the crystal may be unstable against one.", "In our tests the cohesive energies of 22 transition metals missed by 0.4 eV per atom on average, and a compound carries its elements' errors in proportion.", "The states at the Fermi level are averaged over about 0.1 eV.", "A label such as Y1 counts that element's sites, in the structure's order."], "values": {"formation_energy_eV_per_atom": -1.542, "cohesive_energy_eV_per_atom": 5.63, "band_gap_eV": 0.0, "states_at_fermi_level_per_eV_per_atom": 0.38, "unenhanced_sommerfeld_coefficient_mJ_per_K2_per_mol_of_atoms": 0.89, "density_g_per_cm3": 7.68, "volume_Å3_per_atom": 24.48, "magnetic_order": "antiferromagnetic", "kind_of_order_is_decided_in_this_method": false, "net_moment_μB_per_formula_unit": 0.0, "dimensions_of_bonding": 3, "is_polar": false, "nearest_neighbours_Å": {"Y–Pt": 2.84, "Y–Au": 2.88, "Y–Se": 2.92}, "neighbours": {"Y1": "1 Pt at 2.84 Å, 2 Au at 2.90 Å and 3 Se (2 at 2.92 and 1 at 2.97 Å)", "Y2": "2 Pt at 2.84 Å, 1 Au at 2.88 Å and 3 Se (1 at 2.93 and 2 at 2.98 Å)", "Pt": "6 Y at 2.84 Å [octahedron]", "Au": "6 Y (2 at 2.88 and 4 at 2.90 Å) [octahedron, angles 87 to 93°]", "Se1": "6 Y (4 at 2.92 and 2 at 2.93 Å) [SeY₆ octahedron, angles 84 to 96°]", "Se2": "6 Y (2 at 2.97 and 4 at 2.98 Å) [SeY₆ octahedron, angles 84 to 96°]"}, "shortest_distances_of_other_pairs_Å": {"Y–Y": 3.92, "Pt–Au": 3.99, "Pt–Pt": 3.99, "Au–Au": 3.99}, "energy_above_hull_meV_per_atom": null}, "structure": {"cell": {"a": 6.906, "b": 3.988, "c": 7.471, "beta": 107.87}, "sites": [["Y", "2m", 0.246, 0, 0.7566], ["Y", "2n", 0.24, 0.5, 0.2372], ["Pt", "1a", 0, 0, 0], ["Au", "1e", 0.5, 0.5, 0], ["Se", "1f", 0, 0.5, 0.5], ["Se", "1g", 0.5, 0, 0.5]], "relaxed_in": "r²SCAN+rVV10", "before_relaxation": {"source": "a calculated one from the Alexandria database", "space_group": "P2/m", "cell": {"a": 6.979, "b": 4.013, "c": 7.539, "beta": 107.86}, "sites": [["Y", "2m", 0.2444, 0, 0.7554], ["Y", "2n", 0.2396, 0.5, 0.2383], ["Pt", "1a", 0, 0, 0], ["Au", "1e", 0.5, 0.5, 0], ["Se", "1f", 0, 0.5, 0.5], ["Se", "1g", 0.5, 0, 0.5]]}}, "notes_on_the_results": {"notes": ["Relaxing this order promised next to no gain, so its structure is the one that was relaxed without spin.", "The energy above the hull has no value, since the competing phases weren't searched for spins that no one atom holds, which could lower them too. Nor were the elements, so the formation energy may be too low. The crystal's state without spin lies at least 76 meV per atom above the hull, by our list of measured and predicted phases in the same method, and perhaps much more.", "Through its 3 Se, each Y shares edges with 3 Y, and corners with 9 Y (Y–Se–Y 84 to 180°). That count leaves out Pt and Au.", "The formation energy is relative to hcp Y (ferromagnetic in r²SCAN+rVV10, unlike the real metal; the moments lower that metal by about 40 meV per Y atom), fcc Pt, fcc Au and trigonal Se.", "The magnetic order is undecided, since the lowest states are too close to rank with confidence. The spin density's absolute value adds up to 1.21 μB per formula unit, and the moments within atomic spheres, without their signs, to 0.36. Before it's relaxed, this state lies 1.9 meV per atom below the one without spin, and 1.8 on a finer k-mesh. Another pattern of the spins is too close in energy to rank, so the pattern is in doubt, and with it the bands near the Fermi level. DFT often gives a metal weak moments that the real one lacks, so this one's may not be real.", "Its bands and formation energy have no values with spin–orbit coupling, since the run with it ended with other moments than the run without, which may or may not be the coupling's doing. Those runs have no gap, with the coupling or without it."], "on_the_method": {"known_error": "On compounds with a large volume per atom in our tests, it missed measured formation enthalpies by 0.06 eV per atom and volumes by 1.7% on average. Its competing phases and elements may have used any of our builds. Put on one zero, their energies agreed within 0.13 meV per atom in nine of ten, but about one magnetic run in fifty ended in another state."}}, "run_times": {"relaxation_and_ground_state": ["The learned potential PET-MAD, first guess at the structure, which DFT may not use (8 atoms): 14 s on 4 vCPUs (AMD EPYC).", "r²SCAN+rVV10 single point, 4 runs (8 atoms): from 10 s (210 k-points, light settings) to 20 s (50 k-points, spin-polarised) on 4 vCPUs (AMD EPYC), summing to 52 s.", "r²SCAN+rVV10 single point, 9 runs: from 8 s (8 atoms, 168 k-points, spin-polarised, light settings) to 30 s (16 atoms, 105 k-points, spin-polarised, light settings) on 16 vCPUs (AMD EPYC), summing to 2.2 min.", "r²SCAN+rVV10 relaxation, 2 runs (8 atoms): 12 s (200 k-points, 5 steps) and 18 s (480 k-points, 3 steps) on 16 vCPUs (AMD EPYC).", "r²SCAN+rVV10 single point, 3 runs (16 atoms, spin-polarised): from 4.7 min (48 k-points, light settings) to 20 min (240 k-points) on 4 vCPUs (Intel Xeon), summing to 29 min.", "r²SCAN+rVV10 single point (16 atoms, 240 k-points, spin-polarised): 4.5 min on 16 vCPUs (Intel Xeon).", "r²SCAN+rVV10 single point, 23 runs: from 28 s (8 atoms, 96 k-points, spin-polarised, light settings) to 5.8 min (16 atoms, 240 k-points, spin-polarised) on 4 vCPUs (Intel Xeon), summing to 47 min.", "r²SCAN+rVV10 single point, 2 runs (16 atoms, spin-polarised): 5.3 min (576 k-points) and 5.4 min (560 k-points) on 16 vCPUs (Intel Xeon).", "r²SCAN+rVV10 single point with band energies (16 atoms, 240 k-points, bands at 182 k-points, spin-polarised): 2.5 min on 16 vCPUs (Intel Xeon).", "r²SCAN+rVV10 single point with density of states (16 atoms, 70 k-points, 560-point k-mesh for the density of states, spin-polarised): 74 s on 16 vCPUs (Intel Xeon).", "r²SCAN+rVV10+SOC single point with density of states (16 atoms, 70 k-points, 560-point k-mesh for the density of states): 57 min on 16 vCPUs (Intel Xeon).", "Together these used 26 vCPU-hours."]}}